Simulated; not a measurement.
{"formula": "C", "space_group": "Fd-3m", "property": "point defect", "of": {"defect": "Se on C's site"}, "method": {"name": "HSE06 supercell at one k-point, with the atoms relaxed from where r²SCAN left them after a search in PBEsol, and corrected for its size, with r²SCAN's changes of energy in a larger supercell of 280 atoms", "program": "VASP 6.6.1, with our DFT code for the band gap and the permittivities, and pydefect 0.10.1 for the correction", "known_error": "This sort of defect wasn't checked systematically, but donors' levels deeper than 0.1 eV were 0.3 eV from measured ones on average, and anion vacancies' 0.5 eV; those tests had no larger supercell and no relaxation in the hybrid. This method failed a later check on impurities of many sorts, though it would have passed without the cases in Ge. It missed 11 of 52 measured levels, and we allowed at most a fifth. With each missed one put at a band edge, it was off by 17% of the gap on average, and a guess of mid-gap by 24%. That leaves out 54 more, which it hadn't settled or hadn't been run for. Of the 33 in hosts other than Ge it missed 2, and was off by 9%, against that guess's 24%."}, "notes": ["Only the nearest neighbours are listed, so longer bonds may be left out.", "The remaining notes are on the crystal's structure and ground state.", "A real form can lie above another if it is made at high pressure or temperature. DFT can also misrank two forms, as r²SCAN puts rutile above anatase, and hcp Co above bcc.", "The gap in r²SCAN is typically 20 to 30% too narrow, by our tests."], "caution": "Some of these results are doubtful; see the notes after them.", "structure": {"origin_choice": 2, "cell": {"a": 3.56}, "sites": [["C", "8a", 0.125, 0.125, 0.125]], "relaxed_in": "r²SCAN", "starting_structure": "a measured one from the Crystallography Open Database"}, "values": {"host_band_gap_eV": 5.3, "stable_charges": [2, 1, 0, -1], "transition_levels": [{"charges": "+2/+1", "above_valence_band_eV": 2.9, "below_conduction_band_eV": 2.4}, {"charges": "+1/0", "above_valence_band_eV": 3.9, "below_conduction_band_eV": 1.4}, {"charges": "0/-1", "above_valence_band_eV": 5.16, "below_conduction_band_eV": 0.14}], "capture_of_a_carrier": {"charge_before": 1, "captures": "hole", "zero_phonon_line_eV": 2.9, "relaxation_energy_eV": 0.68, "mean_phonon_energy_meV": 91, "huang_rhys_factor": 7.5, "classical_barrier_to_nonradiative_capture_eV": 1.8, "emission_peak_if_radiative_eV": 2.22, "emission_width_at_300_K_eV": 0.61}}, "ground_state": {"method": "r²SCAN", "program": "our DFT code", "energy_above_hull_meV_per_atom": 113, "magnetic_order": "none"}, "notes_on_the_results": {"notes": ["Charges from +2 to −2 were calculated, in a supercell of 128 atoms whose images lie 10.1 Å apart. There, at one mean-value k-point, away from Γ, VASP relaxed 16 defect structures with PBEsol, and then, with r²SCAN, the best at each charge that the defect held. A relaxation stops, often at its first step in the second functional, once it is predicted to gain under 4 meV more in the first or 8 meV in the second, and that gain is counted. One that runs out of steps may have up to 50 meV left. The size correction (after Kumagai and Oba) uses a static permittivity of 5.8.", "VASP then relaxed the perfect cell and five of the defect's structures in HSE06, on the same lattice. The perfect cell's atoms hardly moved. The valence-band top is the perfect cell's highest level, moved by r²SCAN's step from its k-point to the true top, and the gap of 5.3 eV is HSE06's by our DFT code.", "With r²SCAN, VASP also relaxed the states that are stable or nearly so in a larger supercell, of 280 atoms whose images lie 12.8 Å apart, and corrected them likewise. That changed their energies by −0.13 eV at +2, −0.12 eV at +1, −0.05 eV at 0 and −0.23 eV at −1. HSE06 wasn't run in that cell, and its energies at those charges are given the same changes. A still larger cell might move a level by up to as much again, either way.", "As the Fermi level rises through the gap, the defect's charge goes from +2 to +1, then 0, then −1. (+2/+1) lies 2.90 eV above the valence-band top and 2.40 eV below the conduction-band bottom. (+1/0) lies 3.90 eV above the valence-band top and 1.40 eV below the conduction-band bottom. (0/−1) lies 5.16 eV above the valence-band top and 0.14 eV below the conduction-band bottom.", "Counting from the valence-band top, the study from r²SCAN's energies, in the same gap, has (+2/+1) at 2.85 eV; (+1/0) at 3.92 eV; (0/−1) at 4.99 eV.", "At a charge of +2, it has 4 C at 1.77 Å, where C had 4 C at 1.54 Å. At a charge of +1, with one unpaired electron and 79% of the atoms' spin on one Se and two C, it has 4 C at 1.78 to 1.82 Å, where C had 4 C at 1.54 Å. At a charge of 0, it has 4 C at 1.83 Å, where C had 4 C at 1.54 Å. At a charge of −1, with one unpaired electron and 52% of the atoms' spin on one Se and one C, it has 4 C at 1.83 to 1.89 Å, where C had 4 C at 1.54 Å, and lies 0.3 Å off the site.", "The defect's own relaxation in HSE06 gained 0.01 eV at +2, 0.01 eV at +1, 0.02 eV at 0, 0.02 eV at −1 and 0.02 eV at −2.", "At a charge of +1 the defect can capture a hole from the valence-band top, which frees 2.90 eV. The atoms then move, by 1.4 amu^½ Å in mass-weighted distance, and give 0.68 eV to phonons, so the emission peaks at 2.22 eV. By the forces that set off that motion, the phonons' mean energy is 91 meV, and so the Huang–Rhys factor is 7.5. That makes the band 0.59 eV wide at half its height in the cold, and 0.61 eV at 300 K. The two states' parabolas cross 1.8 eV up, which is the classical barrier to capture without light. Any error in HSE06's gap passes into these energies. Stiff modes rule the phonons' mean energy, so the Huang–Rhys factor is a lower bound. In our one test, HSE06 put the emission of C in GaN 0.6 eV too low.", "HSE06 often makes so wide a gap too narrow, by a few tenths of an eV or, in the widest, by over 2 eV, so levels may lie further from one edge or both than is given, and one just inside the true gap may be missed.", "The functionals r²SCAN and HSE06 agree that this defect can turn positive (a donor level) or negative (an acceptor level), and that it is stable at a charge of +2, +1, 0 and −1. A level counts here however deep it is, and needn't dope the crystal. Of the levels that can be compared, (0/−1) differs most: r²SCAN and HSE06 put it 94% and 97% of the way up their gaps, and differ by 3% of the gap. These results aren't independent: the hybrid starts from r²SCAN's structures and spins and tries no other charge, and r²SCAN takes HSE06's band edges. The defect wasn't calculated in DD-RSH-CAM.", "Across a series of dopants on C's site in this crystal, r²SCAN, HSE06 and DD-RSH-CAM agree on the trend of the levels that all three give as values. Among 16 dopants, 226 pairs of those levels have the same charges and lie at least 5% of the gap apart in some functional, and all three put 226 of these pairs in the same order. That leaves out any level that one of them doesn't settle, on which they may agree less. On whether a dopant can turn positive, negative, both or neither anywhere in the gap, they agree for 14 of the 15 whose stable charges all three give.", "The remaining notes are on the crystal's structure and ground state.", "Another structure of this formula, a measured one (COD 1200018) in space group R-3m, whose strongest bonds, judged by their lengths, form layers, lies 113 meV per atom below the crystal."]}, "run_times": {"this_property": ["Our DFT code, r²SCAN single point (2 atoms, 9×9×9 k-mesh): 3 s on 4 vCPUs (AMD EPYC).", "Our DFT code, HSE06 single point with band energies (2 atoms, 432 k-points, bands at 2 k-points): 3 s on 16 vCPUs (Intel Xeon).", "Our DFT code, r²SCAN single point with band energies (2 atoms, 12×12×12 k-mesh, bands at 4 k-points): 2 s on 4 vCPUs (AMD EPYC).", "Our DFT code, r²SCAN DFPT Γ-point phonons, permittivity and Born charges with their ground state (2 atoms, 9×9×9 k-mesh, further k-points of its own for the field's response): 4 s on 4 vCPUs (AMD EPYC).", "pydefect, finite-size charge corrections, 25 runs: 2 to 3 s each on 4 vCPUs (AMD EPYC), summing to 55 s.", "Its runs, timed or not, include those on the perfect crystal, and the semilocal search for the defect's structures."]}}